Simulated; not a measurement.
{"formula": "GeIrS4", "space_group": "C2/m", "property": "Bader charges", "method": {"name": "r²SCAN+rVV10, with Bader's analysis of the density", "program": "our DFT code", "known_error": "In our tests on over 100 crystals, our DFT code's and VASP's mean charges of an element differed by 0.01 e in the median, and by about 0.3 e at most, in perchlorates, where our DFT code's match a calculation with all the electrons."}, "notes": ["Sites are numbered by element in the order of the structure's list, and are given only where an element's atoms differ by 0.05 e or more.", "A Bader charge is not an oxidation state: in a salt it's usually smaller, and in an alloy it also counts how the atoms share the space.", "Our own script averages the atoms' charges, and gives any maximum of the density on a bond between two like atoms of a non-metal or metalloid to those atoms.", "Electrons between the atoms, as in an electride, count as an atom's unless the density has a maximum there.", "The values leave out spin–orbit coupling."], "values": {"mean_charges_e": {"Ge": 1.33, "Ir": 0.67, "S": -0.5}, "charges_of_unlike_sites_e": {"S1": -0.44, "S2": -0.56}, "mean_basin_volumes_Å3": {"Ge": 11.2, "Ir": 15.0, "S": 21.9}}, "structure": {"cell": {"a": 10.895, "b": 3.5, "c": 6.034, "beta": 99.09}, "sites": [["Ge", "2a", 0, 0, 0], ["Ir", "2d", 0, 0.5, 0.5], ["S", "4i", 0.1161, 0, 0.3694], ["S", "4i", 0.3788, 0, 0.1446]], "relaxed_in": "r²SCAN+rVV10", "starting_structure": "a calculated one from the Alexandria database"}, "ground_state": {"method": "r²SCAN+rVV10", "program": "our DFT code", "energy_above_hull_meV_per_atom": 90, "magnetic_order": "none"}, "run_times": {"this_property": ["Our DFT code, r²SCAN+rVV10 single point with Bader charges (6 atoms, 784 k-points): 5 s on 16 vCPUs (AMD EPYC)."]}}